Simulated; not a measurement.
{"formula": "CsW(PO4)2", "space_group": "C2/m", "property": "refractive index and optical absorption", "method": {"name": "r²SCAN+U by independent particles, moved to HSE06's gap, without excitons, local fields, phonons or spin–orbit coupling", "program": "dft", "known_error": "We have no test on magnets, and in our tests on 54 other crystals with direct gaps over 1.2 eV, it missed the refractive index measured below the gap by 3% on average."}, "notes": ["In a magnet one shift for all transitions is crude, and those within an ion's own shell, which colour many such crystals, are missing. If p, d or f levels of W form a band edge, spin–orbit coupling mixes them, which can brighten a weak or forbidden transition, though not one that parity forbids, and can shrink the spread between polarisations.", "Spin–orbit coupling, which is left out, may change the gap and this spectrum.", "The onsets share the error of HSE06's gap. In our one test on a magnet of a 4d or 5d metal HSE06's gap was about 2 eV wider than the measured one, and in 44 magnetic insulators of 3d metals it missed by 0.7 eV on average.", "The remaining notes are on the crystal's structure and ground state.", "The gap in r²SCAN+U may be too narrow, but a U on Mo or W can also open a gap in a crystal that is really a metal.", "The magnetic orders were compared without spin–orbit coupling, which is strong on W, and can change which is lowest.", "r²SCAN+U can choose the wrong magnetic order, or give one to a crystal that really has none.", "A U can give moments to a compound with one d electron that really has none, as it does the metal SrVO₃, and VO₂, whose ions really pair."], "caution": "Some of these results are doubtful; see the notes after them.", "values": {"refractive_index_at_long_wavelengths": 1.81, "electronic_permittivity": 3.26, "refractive_index_at_589_nm": 1.83, "refractive_index_at_589_nm_by_polarisation": {"at 25° from a": 1.76, "at 7° from c": 1.85, "at 25° from b": 1.88}, "birefringence_at_long_wavelengths": 0.034, "birefringence_at_589_nm": 0.117, "abbe_number": null, "onset_of_direct_absorption_at_1_per_μm_eV": 1.86, "onset_above_band_gap_eV": 0.12, "onset_of_direct_absorption_at_10_per_μm_eV": 3.45, "direct_absorption_at_589_nm_per_μm": 1.1, "efficiency_of_an_ideal_solar_cell_0.5_μm_thick_by_direct_absorption_percent": 11.3}, "structure": {"cell": {"a": 8.438, "b": 5.277, "c": 8.765, "beta": 95.24}, "sites": [["Cs", "2a", 0, 0, 0], ["W", "2c", 0, 0, 0.5], ["P", "4i", 0.3666, 0, 0.6829], ["O", "4i", 0.2297, 0, 0.5512], ["O", "4i", 0.3173, 0, 0.8402], ["O", "8j", 0.0282, 0.2644, 0.3476]], "relaxed_in": "r²SCAN+U (U = 3 eV on W)", "starting_structure": "a calculated one, made by putting other elements into a structure from the Materials Project or the Crystallography Open Database and relaxing it with the learned potential PET-OMat"}, "ground_state": {"method": "r²SCAN+U", "program": "dft", "energy_above_hull_meV_per_atom": 0, "magnetic_order": "antiferromagnetic"}, "notes_on_the_results": {"notes": ["Every transition is moved down by 0.06 eV, which makes the least direct gap 1.84 eV, as in HSE06. The band gap in HSE06 is 1.75 eV, and without phonons nothing is absorbed between the two.", "The transition across r²SCAN+U's least direct gap is forbidden or nearly so: its Kane energy 2|p|²/m is under 0.01 eV. The first transition at that point whose mean Kane energy is 1 eV or more lies 2.49 eV higher.", "Some polarisation reaches 1 per μm at 1.84 eV, but from 2.79 to 3.25 eV none does, and only at 3.29 eV do they all. The first polarisation lies at 15° from a and the last at 46° from a, 30° apart. In between, the strongest absorption falls back to 0.00 per μm, at 3.02 eV.", "Up to 9 eV, the mean ε₂, smoothed by 0.1 eV, has peaks of 1.7 at 3.6 eV, 2.7 at 4.3 eV, 2.1 at 5.1 eV and 1.1 at 7.1 eV.", "Light of 589 nm lies above the direct gap, so the index there is the real part of a complex one, which we haven't tested and which can change fast with the wavelength. The mean index rises by 0.0210 from 656 to 486 nm, for an Abbe number of 39.6, which doesn't count, since the crystal absorbs at or near those wavelengths.", "Sunlight (AM1.5G) offers 21.2 mA/cm² above the band gap of 1.75 eV, of which a film 500 nm thick on a mirror, with no reflection at its front, absorbs 8.6 by direct transitions. With only the radiative loss of a perfect absorber with that gap, a film's efficiency would be 11.3%.", "A weaker band lies below the main absorption, and the onset at 1 per μm may be either's.", "HSE06 can hold up moments and open a false gap in a compound of a 4d or 5d metal that is really a metal, as many ruthenates and molybdates are."]}, "run_times": {"this_property": ["HSE06 single point with band energies, 2 runs (24 atoms, 20 k-points, bands at 8 k-points, spin-polarised): 64 s to 2.2 min each on 16 vCPUs (Intel Xeon).", "PBEsol+U single point, 2 runs (24 atoms, 8 k-points, spin-polarised): 14 to 16 s each on 4 vCPUs (Intel Xeon).", "PBEsol+U search for the lowest filling of the orbitals (24 atoms, 8 k-points, spin-polarised, light settings): 87 s on 4 vCPUs (Intel Xeon).", "r²SCAN+U single point with independent-particle optics (24 atoms, 120 k-points, 171 bands, k·p interpolation between the k-points, spin-polarised): 4.8 min on 16 vCPUs (Intel Xeon).", "r²SCAN+U single point with independent-particle optics (24 atoms, 120 k-points, 1 k-point for the optics, 46 empty bands, spin-polarised): 64 s on 16 vCPUs (Intel Xeon).", "Together these used 2.6 vCPU-hours."]}}